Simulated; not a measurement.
{"formula": "Ti3InO", "space_group": "Cmcm", "property": "shifts of the vibrations at Γ with pressure", "method": {"name": "harmonic modes at Γ, from force constants by perturbation theory in r²SCAN, in cells with 2% less and more volume, with the shape and atoms relaxed", "program": "The DFT code, with our own scripts for the modes and their slopes", "known_error": "In our only test on a metal, Sb, the slope was nearly twice the measured one, while in 14 insulators without moments, half of 62 measured slopes, all under 10 cm⁻¹ per GPa, were met within 0.4."}, "notes": ["A Grüneisen parameter is −d ln ν/d ln V, and a slope is that times the frequency over the bulk modulus, both at zero pressure and 0 K.", "In our tests, two codes' Grüneisen parameters differed by up to 0.15 for lines above 170 cm⁻¹, and mostly by up to 0.4 for those from 90 to 150, and none under 90 was compared. For a line near 90 cm⁻¹ that pressure softens fast, they were −5.9 and −4.4.", "In our tests on 20 non-magnetic metals in r²SCAN, 1.5 times the k-points along each axis changed the highest line's Grüneisen parameter by 3% or less in 18, and by 10 and 14% in the other two.", "The k-points can move a metal's low modes far: in our tests a denser mesh raised one by half in one metal, and made a large imaginary one real in another."], "caution": "Some of these results are doubtful; see the notes after them.", "values": {"highest_mode_slope_cm-1_per_GPa": 4.9, "highest_mode_gruneisen_parameter": 1.24, "least_gruneisen_parameter_of_modes_from_50_cm-1": 0.9, "modes": [{"frequency_cm-1": 84, "symmetry": "B1g", "allowed_in": "Raman", "gruneisen_parameter": 1.4, "slope_cm-1_per_GPa": 0.9, "kinetic_energy_and_motion": "In 94%"}, {"frequency_cm-1": 104, "symmetry": "Ag", "allowed_in": "Raman", "gruneisen_parameter": 0.9, "slope_cm-1_per_GPa": 0.7, "kinetic_energy_and_motion": "In 79%, Ti 21%"}, {"frequency_cm-1": 124, "symmetry": "B3u", "allowed_in": "infrared", "gruneisen_parameter": 1.9, "slope_cm-1_per_GPa": 1.7, "kinetic_energy_and_motion": "In 58%, Ti 38%"}, {"frequency_cm-1": 127, "symmetry": "B1u", "allowed_in": "infrared", "gruneisen_parameter": 1.1, "slope_cm-1_per_GPa": 0.9, "kinetic_energy_and_motion": "Ti 80%, O 15%"}, {"frequency_cm-1": 134, "symmetry": "Au", "allowed_in": "neither Raman nor infrared", "gruneisen_parameter": 1.4, "slope_cm-1_per_GPa": 1.3, "kinetic_energy_and_motion": "Ti 89%"}, {"frequency_cm-1": 145, "symmetry": "B3g", "allowed_in": "Raman", "gruneisen_parameter": 1.6, "slope_cm-1_per_GPa": 1.6, "kinetic_energy_and_motion": "In 83%, Ti 17%"}, {"frequency_cm-1": 170, "symmetry": "B1u", "allowed_in": "infrared", "gruneisen_parameter": 0.96, "slope_cm-1_per_GPa": 1.2, "kinetic_energy_and_motion": "Ti 54%, In 29%, O 17%"}, {"frequency_cm-1": 187, "symmetry": "B2u", "allowed_in": "infrared", "gruneisen_parameter": 1.33, "slope_cm-1_per_GPa": 1.8, "kinetic_energy_and_motion": "Ti 56%, In 37%"}, {"frequency_cm-1": 191, "symmetry": "Ag", "allowed_in": "Raman", "gruneisen_parameter": 1.42, "slope_cm-1_per_GPa": 1.9, "kinetic_energy_and_motion": "Ti 100%"}, {"frequency_cm-1": 197, "symmetry": "B1g", "allowed_in": "Raman", "gruneisen_parameter": 1.24, "slope_cm-1_per_GPa": 1.8, "kinetic_energy_and_motion": "Ti 97%"}, {"frequency_cm-1": 215, "symmetry": "B2u", "allowed_in": "infrared", "gruneisen_parameter": 2.03, "slope_cm-1_per_GPa": 3.1, "kinetic_energy_and_motion": "Ti 79%, In 16%"}, {"frequency_cm-1": 215, "symmetry": "B1g", "allowed_in": "Raman", "gruneisen_parameter": 1.66, "slope_cm-1_per_GPa": 2.5, "kinetic_energy_and_motion": "Ti 97%"}, {"frequency_cm-1": 218, "symmetry": "B2g", "allowed_in": "Raman", "gruneisen_parameter": 1.58, "slope_cm-1_per_GPa": 2.5, "kinetic_energy_and_motion": "Ti 100%"}, {"frequency_cm-1": 224, "symmetry": "B3g", "allowed_in": "Raman", "gruneisen_parameter": 1.96, "slope_cm-1_per_GPa": 3.1, "kinetic_energy_and_motion": "Ti 89%"}, {"frequency_cm-1": 229, "symmetry": "B3u", "allowed_in": "infrared", "gruneisen_parameter": 1.0, "slope_cm-1_per_GPa": 1.6, "kinetic_energy_and_motion": "Ti 97%"}, {"frequency_cm-1": 239, "symmetry": "B3g", "allowed_in": "Raman", "gruneisen_parameter": 1.71, "slope_cm-1_per_GPa": 2.9, "kinetic_energy_and_motion": "Ti 99%"}, {"frequency_cm-1": 241, "symmetry": "B2u", "allowed_in": "infrared", "gruneisen_parameter": 1.41, "slope_cm-1_per_GPa": 2.4, "kinetic_energy_and_motion": "Ti 93%"}, {"frequency_cm-1": 262, "symmetry": "Ag", "allowed_in": "Raman", "gruneisen_parameter": 1.87, "slope_cm-1_per_GPa": 3.5, "kinetic_energy_and_motion": "Ti 87%"}, {"frequency_cm-1": 271, "symmetry": "B1u", "allowed_in": "infrared", "gruneisen_parameter": 1.5, "slope_cm-1_per_GPa": 2.9, "kinetic_energy_and_motion": "Ti 70%, In 23%"}, {"frequency_cm-1": 293, "symmetry": "Ag", "allowed_in": "Raman", "gruneisen_parameter": 1.51, "slope_cm-1_per_GPa": 3.2, "kinetic_energy_and_motion": "Ti 93%"}, {"frequency_cm-1": 297, "symmetry": "B3g", "allowed_in": "Raman", "gruneisen_parameter": 1.55, "slope_cm-1_per_GPa": 3.3, "kinetic_energy_and_motion": "Ti 95%"}, {"frequency_cm-1": 358, "symmetry": "B2u", "allowed_in": "infrared", "gruneisen_parameter": 1.74, "slope_cm-1_per_GPa": 4.4, "kinetic_energy_and_motion": "O 93%; stretches Ti–O"}, {"frequency_cm-1": 389, "symmetry": "B1u", "allowed_in": "infrared", "gruneisen_parameter": 1.85, "slope_cm-1_per_GPa": 5.1, "kinetic_energy_and_motion": "O 69%, Ti 30%; stretches Ti–O"}, {"frequency_cm-1": 510, "symmetry": "B1u", "allowed_in": "infrared", "gruneisen_parameter": 1.33, "slope_cm-1_per_GPa": 4.8, "kinetic_energy_and_motion": "O 85%; stretches Ti–O"}, {"frequency_cm-1": 517, "symmetry": "B2u", "allowed_in": "infrared", "gruneisen_parameter": 1.36, "slope_cm-1_per_GPa": 5.0, "kinetic_energy_and_motion": "O 87%; stretches Ti–O"}, {"frequency_cm-1": 550, "symmetry": "Au", "allowed_in": "neither Raman nor infrared", "gruneisen_parameter": 1.23, "slope_cm-1_per_GPa": 4.9, "kinetic_energy_and_motion": "O 89%; stretches Ti–O"}, {"frequency_cm-1": 553, "symmetry": "B3u", "allowed_in": "infrared", "gruneisen_parameter": 1.24, "slope_cm-1_per_GPa": 4.9, "kinetic_energy_and_motion": "O 87%; stretches Ti–O"}], "bulk_modulus_GPa": 140, "percent_change_of_axes_for_1_percent_of_volume": {"a": 0.3, "b": 0.38, "c": 0.32}}, "structure": {"cell": {"a": 3.055, "b": 11.085, "c": 8.784}, "sites": [["Ti", "4c", 0, 0.0227, 0.25], ["Ti", "8f", 0, 0.3786, 0.0228], ["In", "4c", 0, 0.749, 0.25], ["O", "4a", 0, 0, 0]], "relaxed_in": "r²SCAN", "starting_structure": "a calculated one from the Open Quantum Materials Database"}, "ground_state": {"method": "r²SCAN", "program": "dft", "energy_above_hull_meV_per_atom": 26, "magnetic_order": "none"}, "notes_on_the_results": {"notes": ["If it's really a metal, free electrons largely hide the infrared lines.", "A separate calculation of its harmonic spectrum, by frozen waves, found no imaginary mode at its own wavevectors."]}, "run_times": {"this_property": ["r²SCAN relaxation in a fixed cell, 8 runs (10 atoms, 648 k-points): from 14 s (1 step) to 36 s (4 steps) on 16 vCPUs (Intel Xeon), summing to 3.9 min.", "r²SCAN DFPT Γ-point phonons with their ground state, 3 runs (10 atoms, 648 k-points): 12 to 15 min each on 16 vCPUs (AMD EPYC), summing to 41 min.", "Together these used 12 vCPU-hours."]}}